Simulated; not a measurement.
{"series": "Interstitial B at the 30° Shockley partial in diamond-cubic elements", "what_changes": "the host", "about": "These values are gathered from the members' own records, and the series may have further members that aren't given here. A pair of members is compared in the methods that have both. The methods disagree on it if two put it in opposite orders, each by more than any stated margin, and it's otherwise too close to tell if one is within that margin. Signs are counted likewise. A percentage is null where the mean size is within the margin. Agreement between methods doesn't show that they're right.", "quantities": [{"quantity": "the binding energy at the best place found, with the Fermi level at mid-gap unless a note says otherwise, in eV (positive for attraction)", "methods_and_checks": ["Plane-wave PAW DFT, on periodic arrays of dislocations 1 to 4 nm apart. r²SCAN relaxed the structures, and the other methods are single points. This kind of calculation missed its small check against measurements. In Si, r²SCAN binds neutral O 44% and neutral B 90% more strongly than measured, and neutral Au 53% more weakly, though measurements average over sites. A weaker check of sites, mostly against images of nitride alloys, passed with 9 of 10: in eight cases in GaN, AlN and diamond (four from one experiment) r²SCAN puts the solute on the observed side of the core, as its size alone would, and in GaN it picks the dislocation that gathers more Al, but not the one that gathers more Mg. Binding energies in other hosts, and the charge levels, are unchecked."], "members": [{"member": "diamond", "note": "Its charge is 0 at the core and −1 in the perfect crystal. Its record lists doubts.", "r²SCAN": 6.47, "HSE06": 6.6, "dielectric-dependent r²SCAN hybrid": 6.53}, {"member": "Si", "note": "Its charge is 0 at the core and +1 in the perfect crystal.", "r²SCAN": 1.06, "HSE06": 0.96, "dielectric-dependent r²SCAN hybrid": 1.11}, {"member": "Ge", "note": "Its charge is −1 at the core and +1 in the perfect crystal. Its record lists doubts.", "r²SCAN": 1.67, "HSE06": 1.79, "dielectric-dependent r²SCAN hybrid": 1.69}], "agreement": {"margin": 0.03, "all methods": {"on_each_member's_sign": {"agree": 3, "disagree": 0}, "on_each_pair's_order": {"agree": 3, "disagree": 0}}, "HSE06 against r²SCAN": {"on_each_member's_sign": {"agree": 3, "disagree": 0}, "on_each_pair's_order": {"agree": 3, "disagree": 0}, "mean_difference": 0.05, "mean_absolute_difference_as_percent_of_the_mean_size": 3.8, "mean_absolute_difference_in_changes_between_members_as_percent_of_their_mean_size": 4.3}, "dielectric-dependent r²SCAN hybrid against r²SCAN": {"on_each_member's_sign": {"agree": 3, "disagree": 0}, "on_each_pair's_order": {"agree": 3, "disagree": 0}, "mean_difference": 0.0433, "mean_absolute_difference_as_percent_of_the_mean_size": 1.4, "mean_absolute_difference_in_changes_between_members_as_percent_of_their_mean_size": 0.7}}}]}